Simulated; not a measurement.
{"formula": "Ba2N2Te", "space_group": "C2/c", "property": "relaxed structure and formation energy", "method": {"name": "r²SCAN+rVV10", "program": "dft"}, "notes": ["A learned potential took the relaxation's first steps, and DFT finished it. No distortion of lower symmetry was looked for, except any that an order of spins or orbitals brings, so the crystal may be unstable against one.", "The values with spin–orbit coupling rest on a further run, with no atom moved and the spins started along c. All the others leave it out.", "The hull is built from a list of measured and predicted phases of these elements, in the same method. Most of those were relaxed by a learned potential and then loosely by DFT, which in a few left the potential's cell as it was.", "The formation energy is relative to bcc Ba, N₂ molecules and trigonal Te.", "Our list of phases has no other structure of this formula, so none was compared.", "Its gap is called direct or indirect in the zone of the magnetic cell, which is twice as large as the crystal's primitive cell and folds its bands.", "r²SCAN+rVV10 can choose the wrong magnetic order, or give one to a crystal that really has none."], "caution": "Some of these results are doubtful; see the notes after them.", "values": {"formation_energy_eV_per_atom": -1.222, "energy_above_hull_meV_per_atom": 78, "cohesive_energy_eV_per_atom": 4.53, "band_gap_eV": 0.61, "gap_is_direct": false, "least_direct_gap_eV": 0.67, "density_g_per_cm3": 5.11, "volume_Å3_per_atom": 27.99, "magnetic_order": "antiferromagnetic", "kind_of_order_is_decided_in_this_method": true, "net_moment_μB_per_formula_unit": 0.0, "formation_energy_with_spin_orbit_eV_per_atom": -1.22, "band_gap_with_spin_orbit_eV": 0.6, "dimensions_of_bonding": 3, "is_polar": false, "nearest_neighbours_Å": {"N–N": 1.23, "Ba–N": 2.7, "Ba–Te": 3.42}, "neighbours": {"Ba": "5 N at 2.70 to 3.20 Å and 3 Te (2 at 3.42 and 1 at 3.44 Å)", "N": "1 N at 1.23 Å and 5 Ba at 2.70 to 3.20 Å", "Te": "6 Ba (4 at 3.42 and 2 at 3.44 Å)"}, "lowest_mixture_of_other_formulas": [{"formula": "BaN2", "space_group": "C2/c", "share_of_atoms": 0.6, "formation_energy_eV_per_atom": -0.758, "structure_is_from": "the Materials Project"}, {"formula": "BaTe", "space_group": "Fm-3m", "share_of_atoms": 0.4, "formation_energy_eV_per_atom": -2.114, "structure_is_from": "the Materials Project"}], "energy_above_that_mixture_meV_per_atom": 78}, "structure": {"cell": {"a": 15.527, "b": 4.64, "c": 7.941, "beta": 101.88}, "sites": [["Ba", "8f", 0.1413, 0.2161, 0.1394], ["N", "8f", 0.2312, 0.3524, 0.5263], ["Te", "4e", 0, 0.7195, 0.25]], "relaxed_in": "r²SCAN+rVV10", "before_relaxation": {"source": "a calculated one from the Alexandria database", "space_group": "C2/c", "cell": {"a": 15.76, "b": 4.793, "c": 7.983, "beta": 101.98}, "sites": [["Ba", "8f", 0.1384, 0.2413, 0.145], ["N", "8f", 0.231, 0.3468, 0.5265], ["Te", "4e", 0, 0.7397, 0.25]]}}, "notes_on_the_results": {"notes": ["Through its 5 N and 3 Te, Ba shares faces with 4 Ba, edges with 10 Ba, and corners with 3 Ba.", "In its magnetic order, a distortion shifts atoms by up to 0.01 Å, which is averaged out in the structure that is given.", "Where a spin is spread over several atoms, as here, the gap in r²SCAN+rVV10 was typically about half of HSE06's in our tests."], "on_the_method": {"known_error": "On compounds with a large volume per atom in our tests, it missed measured formation enthalpies by 0.06 eV per atom and volumes by 1.7% on average. Its competing phases and elements may have used any of our builds. Put on one zero, their energies agreed within 0.13 meV per atom in nine of ten, but about one magnetic run in fifty ended in another state."}}, "run_times": {"relaxation_and_ground_state": ["The learned potential PET-MAD, first guess at the structure, which DFT may not use (10 atoms): 23 s on 4 vCPUs (Intel Xeon).", "r²SCAN+rVV10 single point (10 atoms, 36 k-points, spin-polarised): 19 s on 4 vCPUs (Intel Xeon).", "r²SCAN+rVV10 single point, 11 runs: from 9 s (10 atoms, 160 k-points, light settings) to 61 s (20 atoms, 96 k-points, spin-polarised, light settings) on 16 vCPUs, summing to 4.4 min.", "r²SCAN+rVV10 relaxation, 7 runs: from 17 s (10 atoms, 128 k-points, 6 steps) to 78 s (10 atoms, 384 k-points, spin-polarised, 5 steps) on 16 vCPUs, summing to 4.8 min.", "r²SCAN+rVV10 single point with band energies, 4 runs (20 atoms, spin-polarised): from 31 s (24 k-points, bands at 16 k-points) to 84 s (64 k-points, bands at 181 k-points) on 16 vCPUs, summing to 3.8 min.", "r²SCAN+rVV10+SOC single point with band energies (20 atoms, 24 k-points, bands at 16 k-points): 49 s on 16 vCPUs (AMD EPYC).", "Together these used 3.7 vCPU-hours."]}}